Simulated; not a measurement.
{"material": "Al0.75Sc0.25N with Y on 2.08% of the cation sites, stress-free", "series": ["Al0.75Sc0.25N with 1 X on cation sites, in a cell of 48 formula units, stress-free: the element X changes", "Wurtzites with 1 Y on cation sites, in a cell of 48 formula units, stress-free: the host changes", "Al0.75Sc0.25N with n Y on cation sites, in a cell of 48 formula units, stress-free: the number n changes"], "method": "Plane-wave PAW DFT in our DFT code, with static nuclei, in a neutral periodic cell of 48 formula units, Al35Sc12YN48. Structures were searched with the learned potential PET-MAD, which also proposed the steps, and relaxed on r²SCAN+rVV10's forces at the k-point (¼, ¼, ¼). Values in r²SCAN, PBEsol and LDA are each relaxed again in that functional, on its own lattice, and HSE06's are single points on the r²SCAN+rVV10 structures. Energies, gaps and charges are taken on four k-points that include Γ, after a search for lower electronic states, which also tries spin in the main method, and in the others if the gap is narrow. A gap is between the last filled and the first empty level there, a defect's included. The smooth cutoff is centred at 570 eV, or 510 eV in HSE06. The cell's size and c/a are free, and it keeps its hexagonal or cubic shape. The cations are in one fixed quasi-random arrangement. Coordinations are Hoppe's effective ones, with their weighted bond lengths. The layered structure is the wurtzite's own cell, relaxed with each column's mean buckling held at zero, so it needn't be a minimum. Rock salt and zinc blende have a quasi-random arrangement of their own. Two cells' levels are lined up by the mean electrostatic potential at their N atoms. There is no vibrational, surface or interface energy.", "known_errors": ["The checks against measurements give mean differences, for r²SCAN+rVV10 unless another method is named. Our marks were set beforehand. A value's is in brackets, and changes between compositions or stresses have to be within 50% of their size, with 80% going the right way.", "The lattice constant a, against AlScN and GaScN films: 0.8% off on 13 values (mark 1%); the changes are 31% off; 9 of 9 go the right way. This met our marks.", "The ratio c/a, against AlScN, AlBN, GaScN and ZnMgO films: 0.9% off on 20 values (mark 1.5%); the changes are 33% off; 12 of 12 go the right way. This met our marks.", "The HSE06 gap, against AlScN, AlBN, AlYN and ZnMgO films: 12% off on 13 values (mark 10%); the changes are 39% off; 7 of 8 go the right way. This missed our marks.", "The dopant's share past which rock salt is lower than wurtzite, against where it first appears in films: 33% off on 4 values (mark 25%). This missed our marks. It's 49% against 35 to 40% in AlScN, 37% against 58% in ZnMgO, and 19% against 30% in AlCrN.", "Other dopants weren't checked, nor the effects of vacancies or strain.", "VASP's r²SCAN+rVV10 differs by 1% on 7 energies (of 339 meV per formula unit on average).", "In undoped crystals, on 33 energies (of 350 meV per formula unit on average), the differences from the RPA are 3% for r²SCAN+rVV10, 5% for r²SCAN, 9% for PBEsol, 6% for LDA and 4% for HSE06.", "A doped cell's stress-free phases are searched twice, the second time harder. So a lower form may remain.", "Another quasi-random arrangement of the dopants changed 36 energies between phases by 5% on average, and 27 meV per formula unit at most."], "energy_over_the_wurtzite_phase_meV_per_formula_unit": {"layered hexagonal (held flat)": {"r²SCAN+rVV10": 117.9, "r²SCAN": 128.3, "PBEsol": 79.8, "LDA": 72.0, "HSE06": 115.3, "methods_agree_on_the_sign": "yes"}, "rock salt": {"r²SCAN+rVV10": 170.2, "r²SCAN": 214.7, "PBEsol": 86.9, "LDA": 67.3, "HSE06": 173.4, "methods_agree_on_the_sign": "yes"}, "zinc blende": {"r²SCAN+rVV10": 108.0, "r²SCAN": 107.0, "PBEsol": 101.0, "LDA": 104.5, "HSE06": 111.7, "methods_agree_on_the_sign": "yes"}}, "lowest_of_these": {"r²SCAN+rVV10": "wurtzite", "r²SCAN": "wurtzite", "PBEsol": "wurtzite", "LDA": "wurtzite", "HSE06": "wurtzite"}, "changes": {"from": "AlN with Sc on 25% of the cation sites, stress-free", "the layered hexagonal (held flat) phase's energy over the wurtzite phase's, in meV per formula unit": {"r²SCAN+rVV10": 6.3, "r²SCAN": 6.0, "PBEsol": 5.0, "LDA": 5.6, "HSE06": 5.6, "methods_agree_on_the_sign": "yes"}, "the rock salt phase's energy over the wurtzite phase's, in meV per formula unit": {"r²SCAN+rVV10": 12.5, "r²SCAN": 12.3, "PBEsol": 12.4, "LDA": 13.9, "HSE06": 13.1, "methods_agree_on_the_sign": "yes"}, "the zinc blende phase's energy over the wurtzite phase's, in meV per formula unit": {"r²SCAN+rVV10": 8.2, "r²SCAN": 8.1, "PBEsol": 7.6, "LDA": 8.0, "HSE06": 8.0, "methods_agree_on_the_sign": "yes"}, "the wurtzite phase's gap, in eV": {"r²SCAN+rVV10": -0.02, "r²SCAN": -0.03, "PBEsol": -0.02, "LDA": -0.01, "HSE06": -0.05, "methods_agree_on_the_sign": "too close to tell"}, "the wurtzite phase's last filled and first empty levels, in eV": {"HSE06": [-0.01, -0.05]}}, "phases": {"wurtzite": {"search": "PET-MAD relaxed 51 starts, of which 51 kept this phase, and r²SCAN+rVV10 refined 2.", "r²SCAN+rVV10": {"a_A": 3.233, "c_A": 5.016, "c_over_a": 1.552, "mean_u": 0.3911, "least_and_most_buckling_of_a_column_A": [0.34, 0.63], "volume_per_cation_site_A3": 22.7, "by_element": {"Al": {"coordination": 4.0, "bond_A": 1.904, "bader_charge_e": 2.49}, "Sc": {"coordination": 4.0, "bond_A": 2.075, "bader_charge_e": 1.88}, "Y": {"coordination": 4.0, "bond_A": 2.187, "bader_charge_e": 1.95}, "N": {"coordination": 3.8, "bond_A": 1.935, "bader_charge_e": -2.33}}}, "r²SCAN": {"a_A": 3.236, "c_A": 5.03}, "PBEsol": {"a_A": 3.239, "c_A": 5.007}, "LDA": {"a_A": 3.215, "c_A": 4.958}, "gap_eV": {"r²SCAN+rVV10": 3.91, "r²SCAN": 3.94, "PBEsol": 3.41, "LDA": 3.39, "HSE06": 4.76}}, "layered hexagonal (held flat)": {"r²SCAN+rVV10": {"a_A": 3.41, "c_A": 4.268, "c_over_a": 1.252, "mean_u": 0.5, "least_and_most_buckling_of_a_column_A": [0.0, 0.0], "volume_per_cation_site_A3": 21.49, "by_element": {"Al": {"coordination": 4.6, "bond_A": 1.972, "bader_charge_e": 2.51}, "Sc": {"coordination": 4.8, "bond_A": 2.105, "bader_charge_e": 1.88}, "Y": {"coordination": 4.9, "bond_A": 2.195, "bader_charge_e": 1.95}, "N": {"coordination": 4.6, "bond_A": 2.002, "bader_charge_e": -2.34}}}, "r²SCAN": {"a_A": 3.415, "c_A": 4.275}, "PBEsol": {"a_A": 3.417, "c_A": 4.258}, "LDA": {"a_A": 3.391, "c_A": 4.218}, "gap_eV": {"r²SCAN+rVV10": 2.16, "r²SCAN": 2.18, "PBEsol": 1.75, "LDA": 1.7, "HSE06": 3.01}, "last_filled_and_first_empty_levels'_shifts_from_the_wurtzite_phase_eV": {"HSE06": [1.33, -0.43]}}, "rock salt": {"search": "PET-MAD relaxed 51 starts, of which 51 kept this phase, and r²SCAN+rVV10 refined 2.", "r²SCAN+rVV10": {"a_A": 4.193, "volume_per_cation_site_A3": 18.43, "by_element": {"Al": {"coordination": 5.8, "bond_A": 2.061, "bader_charge_e": 2.53}, "Sc": {"coordination": 5.9, "bond_A": 2.158, "bader_charge_e": 1.89}, "Y": {"coordination": 5.9, "bond_A": 2.22, "bader_charge_e": 1.95}, "N": {"coordination": 5.8, "bond_A": 2.084, "bader_charge_e": -2.36}}}, "r²SCAN": {"a_A": 4.199}, "PBEsol": {"a_A": 4.194}, "LDA": {"a_A": 4.159}, "gap_eV": {"r²SCAN+rVV10": 1.87, "r²SCAN": 1.9, "PBEsol": 1.39, "LDA": 1.31, "HSE06": 2.7}, "last_filled_and_first_empty_levels'_shifts_from_the_wurtzite_phase_eV": {"HSE06": [1.2, -0.87]}}, "zinc blende": {"search": "PET-MAD relaxed 51 starts, of which 51 kept this phase, and r²SCAN+rVV10 refined 2.", "r²SCAN+rVV10": {"a_A": 4.508, "volume_per_cation_site_A3": 22.91, "by_element": {"Al": {"coordination": 4.0, "bond_A": 1.91, "bader_charge_e": 2.48}, "Sc": {"coordination": 4.0, "bond_A": 2.066, "bader_charge_e": 1.86}, "Y": {"coordination": 4.0, "bond_A": 2.181, "bader_charge_e": 1.93}, "N": {"coordination": 3.8, "bond_A": 1.94, "bader_charge_e": -2.32}}}, "r²SCAN": {"a_A": 4.515}, "PBEsol": {"a_A": 4.512}, "LDA": {"a_A": 4.475}, "gap_eV": {"r²SCAN+rVV10": 3.21, "r²SCAN": 3.25, "PBEsol": 2.75, "LDA": 2.75, "HSE06": 4.0}, "last_filled_and_first_empty_levels'_shifts_from_the_wurtzite_phase_eV": {"HSE06": [0.01, -0.75]}}}, "r²SCAN+rVV10_structure_of_the_wurtzite_phase": {"cell_A": [[9.698, 0.0, 0.0], [0.0, 11.199, 0.0], [0.0, 0.0, 10.033]], "fractional_positions": {"Al": "0.9984 0.0054 0.0011; 0.1622 0.2502 0.0023; 0.9991 0.1629 0.2512; 0.1623 0.4049 0.2487; 0.9934 0.0014 0.5017; 0.1536 0.2530 0.5015; 0.9946 0.1686 0.7521; 0.1591 0.4137 0.7537; 0.9984 0.4920 0.9938; 0.1602 0.9239 0.2564; 0.9947 0.4962 0.5125; 0.1575 0.7540 0.5160; 0.9902 0.6631 0.7510; 0.1592 0.9234 0.7481; 0.3321 0.1738 0.2632; 0.5032 0.4113 0.2569; 0.5098 0.2495 0.4996; 0.3325 0.4949 0.0067; 0.5031 0.7486 0.9958; 0.5072 0.9226 0.2584; 0.5108 0.7520 0.5059; 0.5047 0.9136 0.7456; 0.8356 0.2472 0.9995; 0.6683 0.1625 0.2584; 0.6742 0.9985 0.5047; 0.8346 0.2491 0.5048; 0.6754 0.1641 0.7471; 0.8351 0.4146 0.7540; 0.6660 0.5018 0.9974; 0.8332 0.7519 0.9949; 0.8328 0.9242 0.2539; 0.6770 0.5023 0.5058; 0.8330 0.7515 0.5106; 0.6755 0.6700 0.7542; 0.8398 0.9173 0.7494", "Sc": "0.1617 0.7544 0.9783; 0.3312 0.0003 0.0081; 0.5038 0.2532 0.0017; 0.3328 0.9956 0.4829; 0.3287 0.1652 0.7355; 0.5047 0.4178 0.7400; 0.3361 0.6749 0.2418; 0.3269 0.4964 0.4840; 0.3361 0.6663 0.7410; 0.6725 0.9952 0.9938; 0.8316 0.4071 0.2449; 0.6646 0.6723 0.2428", "Y": "0.0024 0.6676 0.2486", "N": "0.9991 0.0027 0.1931; 0.1655 0.2428 0.1947; 0.9960 0.1642 0.4417; 0.1436 0.4107 0.4368; 0.9972 0.0061 0.6904; 0.1464 0.2558 0.6892; 0.9988 0.1694 0.9433; 0.1673 0.4142 0.9440; 0.0098 0.4823 0.1788; 0.1755 0.7737 0.1820; 0.9980 0.6632 0.4716; 0.1449 0.9099 0.4442; 0.9978 0.4978 0.7025; 0.1499 0.7569 0.7098; 0.9836 0.6546 0.9441; 0.1553 0.9329 0.9339; 0.3340 0.0063 0.2288; 0.5022 0.2464 0.2124; 0.3302 0.1850 0.4557; 0.5191 0.4139 0.4495; 0.3332 0.9832 0.6919; 0.5161 0.2410 0.6884; 0.3236 0.1737 0.9439; 0.4996 0.4284 0.9459; 0.3318 0.4841 0.2054; 0.5006 0.7706 0.1832; 0.3318 0.6849 0.4611; 0.5205 0.9109 0.4454; 0.3170 0.4902 0.6879; 0.5192 0.7523 0.6927; 0.3440 0.6571 0.9549; 0.4977 0.9057 0.9327; 0.6667 0.0037 0.2031; 0.8319 0.2313 0.1891; 0.6724 0.1632 0.4483; 0.8345 0.4145 0.4543; 0.6725 0.9985 0.6972; 0.8342 0.2507 0.6940; 0.6793 0.1699 0.9342; 0.8300 0.4124 0.9467; 0.6542 0.4948 0.1856; 0.8273 0.7711 0.1810; 0.6723 0.6659 0.4515; 0.8345 0.9150 0.4459; 0.6848 0.5095 0.6952; 0.8341 0.7540 0.6988; 0.6692 0.6675 0.9467; 0.8509 0.9114 0.9362"}}, "run_times": ["one phase's search with PET-MAD, and its r²SCAN+rVV10 relaxations in our DFT code, 6 runs (96 atoms): 77 to 245 s each on 8 vCPUs (AMD EPYC, Intel Xeon).", "one route's r²SCAN+rVV10 relaxations and elastic bands in our DFT code, with starts and steps from PET-MAD (96 atoms): 2,398 s on 8 vCPUs (Intel Xeon).", "r²SCAN+rVV10 single points in our DFT code, with a search for lower electronic states and Bader charges (96 atoms): 1,166 s on 8 vCPUs (Intel Xeon).", "the phases, bands and saddle relaxed again in r²SCAN, in our DFT code, with steps from PET-MAD (96 atoms): 408 s on 8 vCPUs (AMD EPYC).", "r²SCAN single points in our DFT code, with a search for lower electronic states (96 atoms): 427 s on 8 vCPUs (AMD EPYC).", "the phases, bands and saddle relaxed again in PBEsol, in our DFT code, with steps from PET-MAD (96 atoms): 649 s on 8 vCPUs (Intel Xeon).", "PBEsol single points in our DFT code, with a search for lower electronic states (96 atoms): 96 s on 8 vCPUs (Intel Xeon).", "the phases, bands and saddle relaxed again in LDA, in our DFT code, with steps from PET-MAD (96 atoms): 343 s on 8 vCPUs (AMD EPYC).", "LDA single points in our DFT code, with a search for lower electronic states (96 atoms): 56 s on 8 vCPUs (AMD EPYC).", "HSE06 single points in our DFT code, with a search for lower electronic states (96 atoms): 787 s on 16 vCPUs (AMD EPYC)."]}